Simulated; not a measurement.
{"formula": "DyErO2Br2", "space_group": "P4mm", "property": "relaxed structure and formation energy", "method": {"name": "r²SCAN+rVV10", "program": "our DFT code", "known_error": "On layered crystals in our tests, it missed measured formation enthalpies by 0.08 eV per atom and volumes by 1.9% on average. Its competing phases and elements may have used any of our builds. Put on one zero, their energies agreed within 0.13 meV per atom in nine of ten, but about one magnetic run in fifty ended in another state."}, "notes": ["A learned potential took the relaxation's first steps, and DFT finished it. No distortion of lower symmetry was looked for, except any that an order of spins or orbitals brings, so the crystal may be unstable against one.", "The hull is built from a list of measured and predicted phases of these elements, in the same method. Most of those were relaxed by a learned potential and then loosely by DFT, which in a few left the potential's cell as it was.", "A label such as Br1 counts that element's sites, in the structure's order.", "Our list of phases has no other structure of this formula, so none was compared.", "Dy and Er are calculated as trivalent, with their 4f electrons held in the core, so those moments and levels are left out. Their PAW files are pslibrary's, regenerated with an added f projector that was set by agreement with VASP.", "Holding 4f in the core leaves false steps in formation energy from one lanthanide to the next. In our tests against measurement, and relative to La₂O₃, the sesquioxides in plain r²SCAN are bound too weakly by 0.4 eV for each Pr, 0.25 for Nd and 0.1 for Sm, and too strongly by up to 0.1 for Tb to Er and 0.2 for Tm. Gd's and Lu's, with 4f in the valence, are 0.15 and 0.2 too weak on that scale. The steps are smaller in alloys. The energy above the hull mostly cancels these steps. A frozen 4f shell overstates the lanthanides' contraction. In our r²SCAN tests against measured cells, insulators' volumes were typically 2% too large with Pr or Nd and 1 to 2% too small with Dy to Tm, against 0.5% too large with Y, La or Lu.", "The gap in r²SCAN+rVV10 is usually too narrow, but the 4f levels that are left out, above all Pr's and Tb's, can really lie inside a wide gap, and make the real one narrower still."], "structure": {"cell": {"a": 3.796, "c": 8.233}, "sites": [["Dy", "1a", 0, 0, 0], ["Er", "1b", 0.5, 0.5, 0.2726], ["O", "2c", 0.5, 0, 0.1388], ["Br", "1a", 0, 0, 0.4704], ["Br", "1b", 0.5, 0.5, 0.8035]], "relaxed_in": "r²SCAN+rVV10", "before_relaxation": {"source": "a calculated one from the Open Quantum Materials Database", "space_group": "P4mm", "cell": {"a": 3.812, "c": 8.717}, "sites": [["Dy", "1a", 0, 0, 0], ["Er", "1b", 0.5, 0.5, 0.2595], ["O", "2c", 0.5, 0, 0.1317], ["Br", "1a", 0, 0, 0.4493], ["Br", "1b", 0.5, 0.5, 0.8105]]}}, "values": {"formation_energy_eV_per_atom": -3.313, "energy_above_hull_meV_per_atom": 1, "band_gap_eV": 4.84, "gap_is_direct": true, "least_direct_gap_eV": 4.84, "density_g_per_cm3": 7.3, "volume_Å3_per_atom": 19.77, "magnetic_order_without_4f_moments": "none", "dimensions_of_bonding": 2, "is_polar": true, "nearest_neighbours_Å": {"Er–O": 2.19, "Dy–O": 2.22, "Dy–Br": 3.13, "Er–Br": 3.14}, "neighbours": {"Dy": "4 O at 2.22 Å and 4 Br at 3.13 Å [DyO₄Br₄ square antiprism; 1 more Br at 3.87 Å]", "Er": "4 O at 2.19 Å and 4 Br at 3.14 Å [1 more Br at 3.86 Å]", "O": "2 Er at 2.19 Å and 2 Dy at 2.22 Å", "Br1": "4 Er at 3.14 Å", "Br2": "4 Dy at 3.13 Å"}, "shortest_distances_of_other_pairs_Å": {"Dy–Er": 3.5, "Dy–Dy": 3.8, "Er–Er": 3.8}, "lowest_mixture_of_other_formulas": [{"formula": "DyOBr", "space_group": "P4/nmm", "share_of_atoms": 0.5, "formation_energy_eV_per_atom": -3.31, "structure_is_by_analogy": true}, {"formula": "ErOBr", "space_group": "P4/nmm", "share_of_atoms": 0.5, "formation_energy_eV_per_atom": -3.317, "structure_is_from": "the Materials Project"}], "energy_above_that_mixture_meV_per_atom": 1}, "notes_on_the_results": {"notes": ["Through its 4 O and 4 Br, Dy shares faces with 4 Dy, edges with 4 Er, and corners with 4 Dy. Through its 4 O and 4 Br, Er shares faces with 4 Er, edges with 4 Dy, and corners with 4 Er.", "The strongest bonds, judged by their lengths, form layers, and the shortest contact between those is Br–Br at 3.84 Å.", "The formation energy is relative to hcp Dy (taken without spin, though weak 5d moments would lower that metal by about 20 meV per atom in r²SCAN with 4f frozen), hcp Er (taken without spin, though weak 5d moments would lower that metal by about 20 meV per atom in r²SCAN with 4f frozen), O₂ molecules and solid Br₂.", "No moments survive from a start with parallel spins.", "The band gap is direct, at Γ."]}, "run_times": {"relaxation_and_ground_state": ["The learned potential PET-OMat, first guess at the structure, which DFT may not use (6 atoms): 7 s on 4 vCPUs (AMD EPYC).", "Our DFT code, r²SCAN+rVV10 single point (6 atoms, 72 k-points, spin-polarised): 15 s on 4 vCPUs (Intel Xeon).", "Our DFT code, r²SCAN+rVV10 relaxation, 3 runs (6 atoms): from 12 s (72 k-points, 2 steps) to 30 s (72 k-points, 8 steps) on 4 vCPUs (Intel Xeon), summing to 55 s.", "Our DFT code, r²SCAN+rVV10 single point with band energies, 2 runs (6 atoms, 72 k-points): 13 s (bands at 69 k-points) and 14 s (bands at 3 k-points) on 4 vCPUs (Intel Xeon).", "Together these used 6.9 vCPU-minutes."]}}